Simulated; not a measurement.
{"material": "amorphous SiO₂/largely crystalline HfO₂ with an oxide layer of Ge, at 10.9×10¹⁴ cations/cm²", "family": "thinner and thicker dipole layers between amorphous silica and largely crystalline hafnia", "design": {"dopant": "Ge", "codopant": null, "share": 50, "cations": 12}, "added_cations_1e14_per_cm2": {"Ge": 10.88}, "method": "Learned potentials made this structure. NEP89 quenched the two films, and PET-MAD relaxed them, and then, with every mass set to 25 u, melted the middle of the stack at 5000 K, held it at 3200 K for 4.5 ps, cooled it to 1400 K in 9 ps and then to 100 K, and relaxed it. r²SCAN at 500 eV (PAW, Γ point, dipole correction) then relaxed it for up to 12 steps, towards 0.12 eV/Å. Atoms tagged 0 stayed where the potentials put them, and those tagged 2 moved as one body. The undoped stacks' and crystalline oxides' values were calculated beforehand in the DFT code, with the same PAW files. A threshold shift is the vacuum step of a blank, which is the same stack with a layer of HfO₂, less this stack's. The blank's layer has as many cations as this one. What HSE06 adds to the blank is taken from a blank with eight. No cell was tested for whether bonds still join the silica to the hafnia.", "check_against_measurements": "At this dose the method failed its check. With La, Al and Y, mean shifts from the blank were 0.37 V off, where predicting no shift gives 0.29, though the three came out in the measured order. From the stack with no layer, which wasn't the check's zero, they were 0.20 V off. The measured values were interpolated or scaled from other doses, and the other elements and quantities are unchecked at this one. No measured shift was compared for Ge.", "limits": "There is no silicon channel, gate metal or fixed charge, and the layer was put at the interface by hand. The potentials have no explicit long-range electrostatics. PET-MAD's energies favour large dipoles more than r²SCAN's do, so it probably exaggerates differences between layers. The slab's free faces can set its gap. The melt's height is fixed by an assumed volume for each oxide, which the added thickness mostly repeats.", "note": "This is one small glass. Its step scatters from glass to glass by 0.6 to 1.2 V, depending on the layer, so only the mean of many is a prediction. A state's shares are as the DFT code divides it among the atoms, and another division would give other shares.", "zero_of_the_shifts": "The blank only adds HfO₂ to HfO₂, which should shift nothing, yet its vacuum step lies 0.41 ± 0.05 V from that of the stack with no layer, for an unknown cause. So the zero of these shifts is unsure by about that much, and those from the blank were mostly more negative than the measured ones. This layer's mean shift is negative from the blank and positive from the stack with no layer, so the calculation doesn't show which way it moves a threshold.", "threshold_shift_of_all_cells_V": {"mean": -0.323, "standard_error": 0.074, "cells": 127, "mean_from_the_stack_with_no_layer": 0.088}, "r2SCAN": {"vacuum_step_hafnia_less_silica_eV": -1.069, "slab_gap_eV": 3.426, "highest_filled_state_shares": {"O": 0.96, "Si": 0.0, "Hf": 0.04, "Ge": 0.0}, "lowest_empty_state_shares": {"O": 0.6, "Si": 0.02, "Hf": 0.08, "Ge": 0.3}, "threshold_shift_V": -1.06, "largest_force_left_eV_per_angstrom": 0.066, "dopants": {"Ge": {"effective_coordination_number": 4.11, "oxygen_bond_angstrom": 1.767, "share_of_its_oxygens_on_Si": 0.27, "share_of_its_oxygens_on_Hf": 0.46}}, "Si_O_Si_bridges": 43, "oxygens_on_one_Si": 10, "O_O_bonds": 0}, "structure_from_the_learned_potentials": {"cell_angstrom": [10.5, 10.5, 31.0], "elements": "O Si O O O O O O O O O O O Si Si Si O O Si Si O O O O Si Si O Si Si O Si O Si O O O O Si O Si Si O O O Si O O O O O Si O O O O O O O Si O Si O Si O O Si Si Si Si O O O O Hf O O O Hf O O O Hf O O Hf O O Hf Hf O O Hf O O O O Hf O O O O Hf Hf O Hf O Hf Hf O Hf O O O Hf O O Hf O O Hf O O O Hf Hf O Hf O O O O Hf Hf O O Hf O O O O O Hf O O O O O O Ge O O O O O O O Ge O O Ge O Ge O O Ge O O Ge Ge Ge O O O Ge Ge Ge O O O Ge", "tags": "100110001110111100110010000011100110110001111101011010011110000111001100121121222111221122211111122121222221211212221121221121112212211221112221111111111111111111111111111111111111", "positions_angstrom": [[5.21, 5.932, 19.059], [8.002, 7.991, 6.294], [7.133, 3.147, 7.665], [7.926, 6.583, 9.745], [1.492, 6.217, 11.195], [8.863, 3.274, 5.757], [6.727, 7.056, 5.907], [1.797, 2.548, 8.744], [10.074, 7.619, 12.4], [7.44, 6.239, 16.297], [4.645, 7.157, 12.163], [3.029, 1.208, 6.83], [3.051, 8.735, 13.491], [6.588, 9.978, 11.867], [8.964, 3.804, 12.997], [0.995, 6.764, 15.373], [7.755, 9.486, 5.632], [6.931, 1.698, 5.408], [5.616, 5.902, 12.351], [4.108, 8.655, 12.304], [6.109, 5.636, 8.04], [7.339, 0.576, 7.768], [0.587, 4.327, 9.808], [2.779, 5.827, 8.645], [5.842, 5.8, 6.453], [6.678, 1.872, 8.535], [9.803, 2.257, 8.213], [6.895, 0.259, 6.21], [4.817, 9.116, 9.701], [1.179, 6.144, 13.881], [0.408, 6.221, 12.429], [10.271, 7.116, 8.425], [10.006, 3.238, 6.894], [2.44, 3.344, 13.107], [5.046, 2.432, 11.7], [5.298, 10.439, 6.212], [5.979, 5.45, 10.819], [6.666, 2.331, 11.582], [10.113, 4.796, 7.34], [2.876, 5.554, 7.046], [8.895, 7.682, 9.083], [7.102, 2.199, 10.034], [7.554, 3.524, 12.235], [6.037, 10.014, 10.323], [9.281, 8.846, 11.718], [9.757, 2.375, 13.065], [8.03, 8.326, 7.878], [3.186, 4.261, 10.615], [1.516, 6.285, 6.461], [5.33, 9.604, 12.796], [10.485, 1.218, 12.173], [4.183, 9.732, 8.377], [7.694, 8.819, 12.029], [0.881, 2.665, 6.245], [4.234, 6.1, 6.322], [9.421, 8.779, 10.116], [1.905, 8.128, 15.579], [3.629, 9.085, 10.823], [1.995, 5.186, 10.008], [3.01, 3.944, 6.852], [10.464, 6.344, 7.001], [6.355, 4.455, 5.638], [4.367, 0.51, 7.415], [9.875, 4.958, 12.317], [0.086, 1.814, 10.68], [6.336, 6.319, 9.487], [2.219, 2.569, 7.164], [7.271, 3.165, 6.052], [0.36, 2.747, 9.415], [5.431, 7.655, 9.441], [9.401, 7.14, 5.995], [5.075, 1.674, 8.318], [7.342, 7.322, 21.976], [9.086, 10.076, 25.164], [2.372, 1.366, 19.566], [0.707, 9.889, 21.976], [5.586, 8.613, 23.771], [9.114, 2.765, 20.908], [2.086, 0.836, 23.584], [2.086, 3.361, 23.772], [7.336, 0.87, 25.54], [5.544, 6.781, 21.206], [5.173, 1.883, 16.931], [0.389, 2.225, 21.914], [7.335, 7.494, 24.061], [3.834, 6.12, 25.532], [0.03, 7.494, 18.228], [3.891, 2.224, 18.59], [2.086, 10.078, 25.165], [3.837, 8.928, 25.592], [9.084, 0.83, 23.581], [3.105, 9.866, 18.958], [4.944, 0.376, 19.268], [3.089, 4.011, 18.511], [6.869, 3.802, 17.017], [5.549, 3.019, 19.473], [7.048, 4.818, 18.888], [3.836, 0.87, 25.536], [2.086, 8.611, 23.773], [0.264, 7.224, 21.92], [5.586, 6.087, 23.579], [2.021, 1.039, 21.521], [3.836, 2.245, 24.065], [9.086, 3.356, 23.776], [5.586, 4.83, 25.161], [7.333, 3.68, 25.591], [3.834, 7.496, 24.062], [7.165, 1.734, 17.646], [7.335, 8.928, 25.587], [1.912, 8.278, 21.394], [3.16, 9.862, 21.021], [0.337, 3.677, 25.591], [7.366, 2.53, 21.913], [5.587, 10.079, 25.164], [9.087, 8.607, 23.773], [0.333, 6.118, 25.541], [9.115, 10.012, 21.823], [3.759, 7.472, 21.921], [9.089, 6.08, 23.58], [9.811, 9.598, 18.848], [2.08, 6.084, 23.582], [3.836, 3.68, 25.59], [7.148, 10.28, 21.498], [9.018, 6.506, 21.147], [0.335, 7.491, 24.066], [9.565, 0.695, 20.284], [5.51, 3.337, 21.475], [1.066, 2.108, 15.421], [0.336, 8.927, 25.592], [7.335, 6.121, 25.532], [3.106, 8.185, 17.873], [2.085, 4.828, 25.164], [7.335, 2.243, 24.066], [2.261, 6.429, 19.633], [3.83, 2.207, 21.884], [0.336, 2.242, 24.065], [5.586, 3.362, 23.77], [9.586, 4.649, 20.85], [8.204, 6.442, 19.036], [5.655, 8.387, 19.986], [5.588, 0.836, 23.584], [9.086, 4.828, 25.164], [0.334, 0.868, 25.536], [10.448, 0.481, 17.572], [9.377, 4.998, 17.331], [1.259, 9.141, 19.522], [4.638, 9.522, 15.82], [6.818, 6.241, 13.391], [2.124, 1.91, 14.033], [3.022, 0.682, 17.308], [9.768, 10.301, 12.155], [4.179, 4.933, 21.189], [4.764, 4.731, 13.051], [6.775, 4.996, 20.921], [4.796, 6.989, 15.188], [8.639, 4.319, 14.489], [6.569, 7.007, 14.955], [1.418, 0.865, 12.849], [3.707, 1.371, 14.525], [9.067, 6.812, 17.251], [9.107, 8.548, 20.441], [10.194, 1.227, 16.039], [7.536, 0.064, 18.795], [1.643, 5.924, 16.661], [4.235, 0.684, 16.019], [8.879, 2.389, 16.438], [7.123, 0.94, 12.288], [6.347, 9.977, 19.992], [8.393, 4.166, 16.171], [3.63, 5.274, 19.543], [8.597, 8.665, 17.283], [7.122, 0.409, 16.171], [7.327, 8.556, 14.716], [3.834, 3.636, 12.09], [8.168, 9.591, 15.798], [3.597, 8.288, 15.113], [8.134, 2.981, 19.137], [9.568, 10.399, 15.059], [9.938, 7.056, 15.64], [1.75, 7.079, 18.014]]}, "structure_after_r2SCAN": {"cell_angstrom": [10.5, 10.5, 31.0], "elements": "O Si O O O O O O O O O O O Si Si Si O O Si Si O O O O Si Si O Si Si O Si O Si O O O O Si O Si Si O O O Si O O O O O Si O O O O O O O Si O Si O Si O O Si Si Si Si O O O O Hf O O O Hf O O O Hf O O Hf O O Hf Hf O O Hf O O O O Hf O O O O Hf Hf O Hf O Hf Hf O Hf O O O Hf O O Hf O O Hf O O O Hf Hf O Hf O O O O Hf Hf O O Hf O O O O O Hf O O O O O O Ge O O O O O O O Ge O O Ge O Ge O O Ge O O Ge Ge Ge O O O Ge Ge Ge O O O Ge", "tags": "100110001110111100110010000011100110110001111101011010011110000111001100121121222111221122211111122121222221211212221121221121112212211221112221111111111111111111111111111111111111", "positions_angstrom": [[4.968, 5.918, 19.123], [8.002, 7.991, 6.294], [7.133, 3.147, 7.665], [7.923, 6.585, 9.743], [1.46, 6.192, 11.232], [8.863, 3.274, 5.757], [6.727, 7.056, 5.907], [1.797, 2.548, 8.744], [10.027, 7.603, 12.39], [7.307, 6.327, 16.374], [4.641, 7.198, 12.19], [3.029, 1.208, 6.83], [3.023, 8.789, 13.489], [6.571, 9.998, 11.872], [8.926, 3.781, 13.054], [0.896, 6.852, 15.405], [7.755, 9.486, 5.632], [6.931, 1.698, 5.408], [5.598, 5.933, 12.376], [4.093, 8.692, 12.315], [6.109, 5.636, 8.04], [7.339, 0.576, 7.768], [0.577, 4.326, 9.806], [2.779, 5.827, 8.645], [5.842, 5.8, 6.453], [6.678, 1.872, 8.535], [9.803, 2.257, 8.213], [6.895, 0.259, 6.21], [4.81, 9.118, 9.707], [1.107, 6.186, 13.932], [0.369, 6.215, 12.467], [10.271, 7.116, 8.425], [10.006, 3.238, 6.894], [2.421, 3.358, 13.155], [5.028, 2.457, 11.729], [5.298, 10.439, 6.212], [5.969, 5.481, 10.842], [6.647, 2.351, 11.59], [10.113, 4.796, 7.34], [2.876, 5.554, 7.046], [8.895, 7.682, 9.083], [7.078, 2.217, 10.038], [7.532, 3.539, 12.247], [6.03, 10.019, 10.324], [9.262, 8.85, 11.723], [9.736, 2.361, 13.068], [8.03, 8.326, 7.878], [3.164, 4.258, 10.635], [1.516, 6.285, 6.461], [5.306, 9.652, 12.798], [10.482, 1.217, 12.183], [4.183, 9.732, 8.377], [7.678, 8.843, 12.048], [0.881, 2.665, 6.245], [4.234, 6.1, 6.322], [9.396, 8.786, 10.119], [1.827, 8.203, 15.566], [3.621, 9.098, 10.824], [1.981, 5.188, 10.021], [3.01, 3.944, 6.852], [10.464, 6.344, 7.001], [6.355, 4.455, 5.638], [4.367, 0.51, 7.415], [9.842, 4.946, 12.402], [0.115, 1.816, 10.691], [6.33, 6.325, 9.492], [2.219, 2.569, 7.164], [7.271, 3.165, 6.052], [0.359, 2.743, 9.417], [5.423, 7.658, 9.436], [9.401, 7.14, 5.995], [5.075, 1.674, 8.318], [7.121, 7.314, 22.089], [8.852, 10.068, 25.278], [2.133, 1.382, 19.66], [0.471, 9.9, 22.106], [5.352, 8.605, 23.885], [8.898, 2.778, 21.023], [1.852, 0.828, 23.698], [1.852, 3.353, 23.887], [7.102, 0.862, 25.654], [5.315, 6.799, 21.329], [5.049, 1.882, 17.088], [0.156, 2.213, 22.028], [7.101, 7.486, 24.175], [3.6, 6.113, 25.646], [-0.162, 7.493, 18.3], [3.7, 2.216, 18.713], [1.852, 10.07, 25.28], [3.603, 8.921, 25.706], [8.85, 0.822, 23.696], [2.815, 9.908, 19.056], [4.682, 0.348, 19.413], [2.871, 3.988, 18.625], [6.847, 3.81, 17.065], [5.346, 3.017, 19.594], [6.778, 4.841, 18.963], [3.602, 0.862, 25.65], [1.852, 8.603, 23.888], [0.023, 7.228, 22.026], [5.352, 6.079, 23.693], [1.804, 1.057, 21.633], [3.602, 2.238, 24.179], [8.852, 3.348, 23.89], [5.352, 4.822, 25.275], [7.099, 3.672, 25.705], [3.6, 7.489, 24.177], [7.043, 1.748, 17.751], [7.101, 8.92, 25.702], [1.678, 8.295, 21.533], [2.912, 9.875, 21.127], [0.103, 3.669, 25.705], [7.142, 2.556, 22.021], [5.353, 10.071, 25.278], [8.853, 8.6, 23.887], [0.099, 6.11, 25.655], [8.897, 10.008, 21.927], [3.534, 7.486, 22.037], [8.855, 6.072, 23.694], [9.602, 9.561, 18.944], [1.846, 6.077, 23.696], [3.602, 3.672, 25.705], [6.925, 10.289, 21.596], [8.793, 6.492, 21.241], [0.101, 7.483, 24.18], [9.343, 0.677, 20.374], [5.296, 3.353, 21.596], [0.983, 2.098, 15.468], [0.102, 8.919, 25.706], [7.101, 6.113, 25.646], [2.866, 8.232, 17.978], [1.851, 4.821, 25.278], [7.101, 2.235, 24.18], [2.04, 6.413, 19.709], [3.603, 2.222, 21.99], [0.102, 2.234, 24.179], [5.352, 3.355, 23.884], [9.401, 4.642, 20.996], [8.052, 6.351, 19.063], [5.478, 8.363, 20.094], [5.354, 0.829, 23.698], [8.852, 4.82, 25.279], [0.1, 0.86, 25.65], [10.433, 0.358, 17.665], [9.426, 5.059, 17.244], [1.022, 9.116, 19.677], [4.516, 9.551, 15.91], [6.779, 6.261, 13.445], [2.066, 1.934, 14.09], [2.863, 0.718, 17.389], [9.78, 10.294, 12.154], [3.959, 4.942, 21.284], [4.725, 4.769, 13.064], [6.558, 5.02, 21.006], [4.716, 7.038, 15.196], [8.554, 4.19, 14.568], [6.491, 7.053, 14.994], [1.406, 0.881, 12.89], [3.634, 1.414, 14.638], [8.925, 6.821, 17.241], [8.877, 8.534, 20.534], [10.177, 1.163, 16.162], [7.287, 0.07, 18.886], [1.526, 6.003, 16.694], [4.115, 0.707, 16.14], [8.907, 2.343, 16.655], [7.112, 0.958, 12.283], [6.11, 9.979, 20.098], [8.426, 4.058, 16.273], [3.399, 5.266, 19.641], [8.429, 8.689, 17.344], [7.059, 0.474, 16.237], [7.213, 8.622, 14.744], [3.808, 3.654, 12.123], [8.064, 9.624, 15.849], [3.518, 8.331, 15.12], [7.933, 3.02, 19.254], [9.49, 10.41, 15.133], [9.842, 7.181, 15.667], [1.556, 7.082, 18.098]]}, "run_times": ["melt and quench of 2 cells with the learned potential PET-MAD, 64 runs (180 atoms): 3,212 to 9,440 s each on 4 vCPUs (AMD EPYC, Intel Xeon).", "r²SCAN relaxation, 128 runs (180 atoms): 86 to 940 s each on 16 vCPUs (AMD EPYC, Intel Xeon).", "HSE06 single point, 4 runs (180 atoms): 495 to 1,134 s each on 16 vCPUs (AMD EPYC)."]}